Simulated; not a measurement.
{"formula": "Ti2CoNiRh2Al2", "space_group": "P-4m2", "property": "electric field gradients and quadrupole couplings", "method": {"name": "r²SCAN", "program": "dft", "known_error": "In our tests on 74 crystals, none a known magnet or with a U, 83 quadrupole couplings lay typically 10% from the measured ones, but small ones can be far off, and in four salts with nearly degenerate d orbitals Fe's Mössbauer splittings were mostly 1.6 to 3 times too large."}, "notes": ["The gradients are for atoms at rest. Vzz is the tensor's principal value of largest size. A coupling is the size of eQVzz/h, for the isotope's tabulated quadrupole moment Q (Stone, IAEA, INDC(NDS)-0833, 2021). A site's number counts its element's sites in the structure's order.", "The gradients are those of the magnetic state, whose order, uneven filling of the orbitals or slight distortion can give a site a gradient or an asymmetry that the structure's symmetry forbids. Where it makes a site's atoms differ, the largest is given. An NQR line leaves out the hyperfine field of that order, which would split it.", "The remaining notes are on the crystal's structure and ground state.", "r²SCAN puts the magnetic metals Cr, Fe and Co too low in energy beside many of their compounds, so one that has been made can seem unstable, most of all where that element is among its competing phases.", "r²SCAN can give a metal moments that are too large, or that the real one lacks, and can choose the wrong order."], "caution": "Some of these results are doubtful; see the notes after them.", "values": {"sites": {"Ti": {"Vzz_1e21_V_per_m2": -0.28, "asymmetry": 0.97, "isotope": "49Ti", "quadrupole_coupling_size_MHz": 1.65, "highest_NQR_line_MHz": 0.317}, "Co": {"Vzz_1e21_V_per_m2": -0.07, "asymmetry": 0.0, "isotope": "59Co", "quadrupole_coupling_size_MHz": 0.687, "highest_NQR_line_MHz": 0.147}, "Ni": {"Vzz_1e21_V_per_m2": null}, "Rh1": {"Vzz_1e21_V_per_m2": 2.06, "asymmetry": 0.0}, "Rh2": {"Vzz_1e21_V_per_m2": -1.96, "asymmetry": 0.0}, "Al": {"Vzz_1e21_V_per_m2": -0.09, "asymmetry": 0.89, "Vzz_axis": "at right angles to c", "isotope": "27Al", "quadrupole_coupling_size_MHz": 0.32, "highest_NQR_line_MHz": 0.086}}}, "structure": {"cell": {"a": 4.227, "c": 5.977}, "sites": [["Ti", "2g", 0, 0.5, 0.2488], ["Co", "1a", 0, 0, 0], ["Ni", "1c", 0.5, 0.5, 0.5], ["Rh", "1b", 0.5, 0.5, 0], ["Rh", "1d", 0, 0, 0.5], ["Al", "2g", 0, 0.5, 0.7501]], "relaxed_in": "r²SCAN", "starting_structure": "a calculated one from the Open Quantum Materials Database"}, "ground_state": {"method": "r²SCAN", "program": "dft", "energy_above_hull_meV_per_atom": 18, "magnetic_order": "antiferromagnetic"}, "notes_on_the_results": {"notes": ["In 10²¹ V/m², Vzz comes out as −0.09 (asymmetry 0.00) at Ni. That isn't given as a value, since it changes much with the k-points.", "By Löwdin's projections, Al's p orbital along the axis of Vzz holds 0.90 electrons, and the two across it 0.89 each on average. These counts move charge from anions to cations, so they compare only between sites with like neighbours, and to about 0.03 electron. In our tests an imbalance of under 0.2 electron followed the gradient poorly.", "At Ti, Co, Rh1 and Rh2, a coarser mesh of k-points may change the gradient by up to a quarter, or by 0.04 × 10²¹ V/m² where it is small.", "Where the asymmetry is near 1, Vzz's sign and axis say little."]}, "run_times": {"this_property": ["r²SCAN single point with electric field gradients, 2 runs (16 atoms, spin-polarised): 67 s (432 k-points) and 97 s (864 k-points) on 16 vCPUs (AMD EPYC).", "r²SCAN single point (16 atoms, 432 k-points, spin-polarised): 65 s on 16 vCPUs (AMD EPYC).", "Together these used 61 vCPU-minutes."]}}